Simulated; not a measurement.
{"formula": "CaAlGe", "space_group": "P-6m2", "property": "optical response and colour of a metal", "method": {"name": "r²SCAN", "program": "dft", "known_error": "In our tests on 21 metals, its reflectance near 633 nm missed the measured one by 4 percentage points in the median, but by 19 to 28 in copper, TiN and AuAl₂, and in an earlier test by 38 in VN."}, "notes": ["The spectrum is that of independent particles, without local fields or spin–orbit coupling. The free electrons' damping isn't calculated, but taken as 0.1 eV. The transitions between bands are smeared by 0.1 eV, and their lifetimes, which would smooth peaks and dips, are left out.", "A reflectance is a flat surface's at normal incidence, and the colour is that of its mirror reflection in daylight. They and ε are means over polarisations. The film is free-standing and has that mean ε, and the sunlight is AM1.5G. The sphere is far smaller than the wavelength, and a value for a range is a mean over photon energy. The dip is the lowest clear local minimum from 390 to 750 nm, and its place is only rough.", "The lowest plasmon is taken as the first energy at which ε₁ rises through zero with an ε₂ under 2, or under 5 if that zero is sharp. The strongest peak of energy loss can lie far higher."], "caution": "The crystal's structure or ground state is in some doubt; see the notes after the results.", "values": {"unscreened_plasma_energy_of_free_electrons_eV": 4.42, "least_unscreened_plasma_energy_over_polarisations_eV": 3.7, "polarisation_of_plasmon_and_onset": "across c", "lowest_plasmon_eV": 0.96, "interband_onset_eV": 0.95, "width_of_clear_window_above_plasmon_eV": 0.0, "reflectance_percent": {"450 nm": 44, "550 nm": 41, "633 nm": 32, "650 nm": 31}, "permittivity_at_633_nm": {"ε1": 6.8, "ε2": 7.2}, "dip_in_reflectance": {"wavelength_nm": 680, "reflectance_percent": 29}, "interband_ε2": {"0.5 eV": 0.0, "0.75 eV": 0.01, "1 eV": 6.8, "1.25 eV": 21, "1.5 eV": 9.3, "2 eV": 7.2, "3 eV": 11, "5 eV": 6.9}, "colour_CIELAB": {"L*": 69, "a*": -7, "b*": -4, "C*": 8}, "sunlight_absorbed_by_an_opaque_piece_percent": 55, "daylight_through_a_10_nm_film_percent": 42, "width_of_hyperbolic_range_eV": 0.12, "absorption_of_a_small_sphere_in_water_um2_per_um3": {"400 to 700 nm": 14, "700 to 1350 nm": 10}, "mean_interband_ε2_from_800_to_2500_nm": 8.4}, "structure": {"cell": {"a": 4.231, "c": 4.417}, "sites": [["Ca", "1a", 0, 0, 0], ["Al", "1d", "1/3", "2/3", 0.5], ["Ge", "1f", "2/3", "1/3", 0.5]], "relaxed_in": "r²SCAN", "starting_structure": "a calculated one from the Alexandria database"}, "ground_state": {"method": "r²SCAN", "program": "dft", "energy_above_hull_meV_per_atom": 42, "magnetic_order": "none"}, "notes_on_the_results": {"notes": ["The free electrons' plasma energy is 4.42 eV (4.7 across c and 3.7 along c). The plasmon is given for light polarised across c, where the crystal conducts best. With the transitions between bands, the lowest plasmon lies at 0.96 eV, where that polarisation's ε₁ rises through zero and ε₂, with the free electrons' part, is 3.9. With such a loss a zero counts only if its width is under a fifth of its energy, and this one's width is 0.09 eV, which depends on the assumed damping. By axis, the lowest plasmons are: 0.96 eV across c and 0.77 eV along c.", "Up to 8 eV, the mean ε₂ of the transitions between bands has local peaks of 23 at 1.2 eV, 20 at 2.7 eV and 18 at 3.6 eV. For light polarised across c, the ε₂ of the transitions between bands first reaches 1 at 0.95 eV. It is over 1 at the plasmon, so no clear window, in which it would stay under 1, opens there.", "At 633 nm, by axis, ε is 8.4 + 5.1i across c and 3.6 + 12i along c. Depending on the polarisation, it reflects 28% across c and 40% along c, a contrast of 12 points.", "Between 0.5 and 5 eV, a small sphere of it in water absorbs with its most prominent peak at 0.92 eV, where its cross-section for each volume is 20 μm² per μm³ and ε is −4.0 + 3.3i for the polarisation that absorbs most. By 5 eV that cross-section has risen further, to 70. The sphere's plasmon needs ε₁ near −3.5 and a small ε₂.", "From 0.80 eV to 0.92 eV the crystal is hyperbolic: ε₁ is negative for one polarisation and positive for another, and in both larger in size than ε₂. The loss matters least at 0.85 eV, where ε is −10 + 3.7i across c and 8.3 + 2.8i along c. Its lower end is set by the positive ε₁, and just beyond it ε is 2.2 + 2.8i along c. Its upper end is set by the negative ε₁, and just beyond it ε is −3.1 + 3.4i across c.", "The remaining notes are on the crystal's structure and ground state.", "Another structure of this formula, one built by analogy with a form of CaGaGe, in space group P6_3/mmc, lies 24 meV per atom below the crystal."]}, "run_times": {"this_property": ["r²SCAN single point with independent-particle optics (3 atoms, 10×10×10 k-mesh, 39 bands, k·p interpolation between the k-points): 41 s on 4 vCPUs (Intel Xeon)."]}}